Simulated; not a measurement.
{"formula": "Na2Al2Se3S", "space_group": "C2", "property": "Bader charges", "method": {"name": "r²SCAN+rVV10, with Bader's analysis of the density", "program": "our DFT code", "known_error": "In our tests on over 100 crystals, our DFT code's and VASP's mean charges of an element differed by 0.01 e in the median, and by about 0.3 e at most, in perchlorates, where our DFT code's match a calculation with all the electrons."}, "notes": ["A Bader charge is not an oxidation state: in a salt it's usually smaller, and in an alloy it also counts how the atoms share the space.", "Our own script averages the atoms' charges, and gives any maximum of the density on a bond between two like atoms of a non-metal or metalloid to those atoms.", "The remaining notes are on the crystal's structure and ground state.", "The gap in r²SCAN+rVV10 is typically 20 to 30% too narrow, by our tests."], "structure": {"cell": {"a": 11.161, "b": 6.575, "c": 6.498, "beta": 124.13}, "sites": [["Na", "4c", 0.1131, 0, 0.8555], ["Al", "4c", 0.1219, 0.5162, 0.3776], ["Se", "2a", 0, 0.325, 0], ["Se", "4c", 0.2502, 0.2656, 0.6936], ["S", "2b", 0, 0.6949, 0.5]], "relaxed_in": "r²SCAN+rVV10", "starting_structure": "a calculated one from the Open Quantum Materials Database"}, "values": {"mean_charges_e": {"Na": 0.86, "Al": 2.27, "Se": -1.55, "S": -1.61}, "mean_basin_volumes_Å3": {"Na": 10.4, "Al": 5.9, "Se": 42.4, "S": 37.6}}, "ground_state": {"method": "r²SCAN+rVV10", "program": "our DFT code", "energy_above_hull_meV_per_atom": 6, "magnetic_order": "none"}, "run_times": {"this_property": ["Our DFT code, r²SCAN+rVV10 single point with Bader charges (8 atoms, 192 k-points): 67 s on 4 vCPUs (Intel Xeon)."]}}